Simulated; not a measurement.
{"formula": "SrSc2S4", "space_group": "Pnma", "property": "point defect", "of": {"defect": "Sr on Sc's site", "site": ["Sc", "4c", 0.0598, 0.25, 0.3903]}, "method": {"name": "DD-RSH-CAM supercell at one k-point, with the atoms held where r²SCAN left them after a search in PBEsol, and corrected for its size", "program": "VASP 6.6.1, with our DFT code for the band gap and the permittivities, and pydefect 0.10.1 for the correction", "known_error": "This sort of defect wasn't checked systematically, but donors' levels deeper than 0.1 eV were 0.4 eV from measured ones on average, and anion vacancies' 0.2 eV."}, "notes": ["The remaining notes are on the crystal's structure and ground state.", "The gap in r²SCAN is typically 20 to 30% too narrow, by our tests."], "caution": "Some of these results are doubtful; see the notes after them.", "structure": {"cell": {"a": 11.692, "b": 3.793, "c": 13.707}, "sites": [["Sr", "4c", 0.2392, 0.25, 0.1661], ["Sc", "4c", 0.0598, 0.25, 0.3903], ["Sc", "4c", 0.0811, 0.25, 0.9014], ["S", "4c", 0.0863, 0.25, 0.5747], ["S", "4c", 0.2964, 0.25, 0.8398], ["S", "4c", 0.3777, 0.25, 0.5269], ["S", "4c", 0.4721, 0.25, 0.2844]], "relaxed_in": "r²SCAN", "starting_structure": "a measured one from the Crystallography Open Database"}, "values": {"stable_charges": null, "transition_levels": null}, "ground_state": {"method": "r²SCAN", "program": "our DFT code", "energy_above_hull_meV_per_atom": 0, "magnetic_order": "none"}, "notes_on_the_results": {"notes": ["Charges from +1 to −1 were calculated, in a supercell of 84 atoms whose images lie 11.4 Å apart. There, at one mean-value k-point, away from Γ, VASP relaxed ten defect structures with PBEsol, and then, with r²SCAN, the best at each charge that the defect held. A relaxation stops, often at its first step in the second functional, once it is predicted to gain under 4 meV more in the first or 8 meV in the second, and that gain is counted. One that runs out of steps may have up to 50 meV left. The size correction (after Kumagai and Oba) uses a static permittivity of 15.1 to 18.8 by axis. Of two sites it is on the one that is lowest at a charge of −1, by 0.19 eV in PBEsol. Its other charges were started only there, and on another site its levels may differ.", "VASP then ran DD-RSH-CAM on three of the defect's structures and on the perfect cell, with the atoms held. Those are the states that were stable in r²SCAN or might become so, and the hybrid hasn't tested any other charge. The valence-band top is the perfect cell's highest level, moved by r²SCAN's step from its k-point to the true top, and the gap of 2.8 eV is DD-RSH-CAM's by our DFT code. DD-RSH-CAM's share of exact exchange falls from 100% at short range to 16% at long range, which is the inverse of the crystal's electronic permittivity, and is half way between at 0.4 Å.", "Its levels in DD-RSH-CAM aren't settled, since at a charge of 0 a carrier has a wide orbital, which in so small a cell gains up to 0.2 eV too much by exchange with itself.", "Counting from the valence-band top, the study from r²SCAN's energies, in HSE06's gap of 2.3 eV, has (0/−1) at 0.29 eV. That puts (0/−1) 2.04 eV below HSE06's conduction-band bottom. That study's energy at a charge of 0 isn't plain r²SCAN's, whose self-interaction tends to spread a carrier. The trapped hole's energy is taken from its orbital, as calculated in the same structure without that carrier.", "These further numbers aren't settled. By DD-RSH-CAM's own states, at +1, 0 and −1, (0/−1) lies 0.33 eV above the valence-band top. The energy of so spread a hole depends on the cell. At its one k-point, the perfect crystal's highest filled level lies 0.17 eV below the valence-band top, and the hole gains up to 0.23 eV by exchange with itself."]}, "run_times": {"this_property": ["Our DFT code, r²SCAN DFPT permittivity and Born charges with their ground state (28 atoms, 24 k-points, further k-points of its own for the field's response): 60 s on 16 vCPUs (AMD EPYC).", "Our DFT code, RPA@r²SCAN dielectric matrix at one q-point with its ground state (28 atoms, 2 k-points, 2,536 empty bands, 100 eV screening cutoff): 2.9 min on 16 vCPUs (AMD EPYC).", "Our DFT code, DD-RSH-CAM single point (28 atoms, 24 k-points): 1.9 min on 32 vCPUs (AMD EPYC).", "Our DFT code, DD-RSH-CAM's screened stand-in single point with band energies (28 atoms, 24 k-points, bands at 2 k-points): 4.8 min on 32 vCPUs (AMD EPYC).", "Our DFT code, r²SCAN single point (28 atoms, 20 k-points): 49 s on 4 vCPUs (Intel Xeon Platinum 8259CL).", "Our DFT code, HSE06 single point with band energies (28 atoms, 24 k-points, bands at 2 k-points): 4.1 min on 32 vCPUs (AMD EPYC).", "Our DFT code, r²SCAN single point with band energies (28 atoms, 48 k-points, bands at 4 k-points): 11 s on 16 vCPUs (AMD EPYC).", "Our DFT code, r²SCAN DFPT Γ-point phonons, permittivity and Born charges with their ground state (28 atoms, 24 k-points, further k-points of its own for the field's response): 2.6 min on 16 vCPUs (AMD EPYC).", "pydefect, finite-size charge corrections, 19 runs: 2 to 5 s each on 4 vCPUs, summing to 52 s.", "Its runs, timed or not, include those on the perfect crystal, and the semilocal search for the defect's structures."]}}